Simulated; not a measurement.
{"formula": "Y2MgMnO6", "space_group": "C2/m", "property": "refractive index and optical absorption", "method": {"name": "r²SCAN+U by independent particles, moved to HSE06's gap, without excitons, local fields, phonons or spin–orbit coupling", "program": "dft", "known_error": "We have no test on magnets, and in our tests on 54 other crystals with direct gaps over 1.2 eV, it missed the refractive index measured below the gap by 3% on average."}, "notes": ["In a magnet one shift for all transitions is crude, and those within an ion's own shell, which colour many such crystals, are missing.", "The onsets share the error of HSE06's gap. In our tests on 44 magnetic insulators of 3d metals, HSE06 missed the measured gap, mostly an edge of absorption, by 0.7 eV on average, and was usually too wide.", "The remaining notes are on the crystal's structure and ground state.", "In our tests on oxides, the gap in r²SCAN with a U missed measured ones by 0.5 eV on average, and was about as often too wide as too narrow.", "r²SCAN+U can choose the wrong magnetic order, or give one to a crystal that really has none."], "values": {"refractive_index_at_long_wavelengths": 2.13, "electronic_permittivity": 4.53, "refractive_index_at_589_nm": 2.19, "refractive_index_at_589_nm_by_polarisation": {"along b": 2.17, "nearly perpendicular to the bc plane": 2.19, "at 8° from c": 2.21}, "birefringence_at_long_wavelengths": 0.037, "birefringence_at_589_nm": 0.038, "abbe_number": 25, "onset_of_direct_absorption_at_1_per_μm_eV": 4.4, "onset_above_band_gap_eV": 0.17, "onset_of_direct_absorption_at_10_per_μm_eV": 4.6, "direct_absorption_at_589_nm_per_μm": 0, "efficiency_of_an_ideal_solar_cell_0.5_μm_thick_by_direct_absorption_percent": 0.0}, "structure": {"cell": {"a": 9.269, "b": 5.312, "c": 5.358, "beta": 124.35}, "sites": [["Y", "4i", 0.2486, 0, 0.7279], ["Mg", "2a", 0, 0, 0], ["Mn", "2d", 0, 0.5, 0.5], ["O", "4i", 0.2624, 0, 0.1562], ["O", "8j", 0.0608, 0.2553, 0.3206]], "relaxed_in": "r²SCAN+U (U = 1.7 eV on Mn)", "starting_structure": "a calculated one from the Alexandria database"}, "ground_state": {"method": "r²SCAN+U", "program": "dft", "energy_above_hull_meV_per_atom": 49, "magnetic_order": "antiferromagnetic"}, "notes_on_the_results": {"notes": ["Every transition is moved up by 1.11 eV, which makes the least direct gap 4.33 eV, as in HSE06. The band gap in HSE06 is 4.22 eV, and without phonons nothing is absorbed between the two.", "The transition across r²SCAN+U's least direct gap is weak: its Kane energy 2|p|²/m is 0.12 eV, as a mean over polarisations. The first transition at that point whose mean Kane energy is 1 eV or more lies 2.22 eV higher.", "Some polarisation reaches 1 per μm at 4.35 eV, and at 4.45 eV all of them do, a spread of 0.09 eV. The first polarisation lies at 44° from a and the last at 61° from a, 75° apart.", "Up to 11 eV, the mean ε₂, smoothed by 0.1 eV, has peaks of 4.9 at 5.2 eV, 4.0 at 6.5 eV and 6.8 at 9.5 eV.", "The remaining notes are on the crystal's structure and ground state.", "The crystal lies 49 meV per atom above another structure of this formula, one from Alexandria in space group P2_1/c."]}, "run_times": {"this_property": ["HSE06 single point with band energies (20 atoms, 24 k-points, bands at 6 k-points, spin-polarised): 29 s on 16 vCPUs (AMD EPYC).", "r²SCAN+U single point with independent-particle optics (20 atoms, 192 k-points, 165 bands, k·p interpolation between the k-points, spin-polarised): 2.0 min on 16 vCPUs (AMD EPYC).", "r²SCAN+U single point with independent-particle optics (20 atoms, 192 k-points, 1 k-point for the optics, 60 empty bands, spin-polarised): 40 s on 16 vCPUs (AMD EPYC).", "Together these used 51 vCPU-minutes."]}}